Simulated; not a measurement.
{"formula": "Sc2IrGa6", "space_group": "Cmmm", "property": "Mössbauer parameters", "of": {"nucleus": "193Ir"}, "method": {"name": "r²SCAN", "program": "dft", "known_error": "These runs use's own PAW data, which differ from the ground state's."}, "notes": ["Spin–orbit coupling is left out, which can move the gradients at and beside Ir. In our tests it moved some heavy elements' by next to nothing, and Bi's in Bi₂Se₃ by over half."], "values": {"sites": {"Ir": {"isomer_shift_mm_per_s": -0.4, "quadrupole_splitting_mm_per_s": 2.05, "Vzz_1e21_V_per_m2": 12.3, "asymmetry": 0.72, "Vzz_axis": "along a"}}}, "structure": {"cell": {"a": 6.476, "b": 11.527, "c": 4.097}, "sites": [["Sc", "4i", 0, 0.2849, 0], ["Ir", "2c", 0.5, 0, 0.5], ["Ga", "4g", 0.2504, 0, 0], ["Ga", "8q", 0.199, 0.1447, 0.5]], "relaxed_in": "r²SCAN", "starting_structure": "a calculated one from the Alexandria database"}, "ground_state": {"method": "r²SCAN", "program": "dft", "energy_above_hull_meV_per_atom": 75, "magnetic_order": "none"}, "notes_on_the_results": {"notes": ["The parameters are for atoms at rest. Velocities are for the γ ray of 73 keV. The splitting has the sign of eQVzz, for the ground level's tabulated quadrupole moment Q of +751 mb (Stone, IAEA, INDC(NDS)-0833, 2021).", "By Löwdin's projections in the DFT code, Ir's d orbitals hold 8.13 electrons, and dxy + dx²−y² − (dxz + dyz)/2 − dz² is +0.08, with z along the axis of Vzz. These counts move charge from anions to cations, so they compare only between sites with like neighbours, and to about 0.03 electron. A positive imbalance makes Vzz more positive, but uneven p orbitals, which aren't counted, often outweigh it.", "The isomer shift is against Ir metal, from the density at the nucleus by a straight line that is fitted to the measured shifts of 7 sites. So few sites make the known error itself unsure, and five of them are complex ions, which we calculated in salts of our own choice."]}, "run_times": {"this_property": ["r²SCAN single point with electric field gradients (9 atoms, 2,560 k-points): 1.8 min on 4 vCPUs (Intel Xeon).", "r²SCAN single point with electric field gradients on a coarser k-mesh as a check (9 atoms, 1,300 k-points): 38 s on 4 vCPUs (Intel Xeon).", "r²SCAN single point (9 atoms, 648 k-points): 74 s on 4 vCPUs (Intel Xeon).", "Together these used 15 vCPU-minutes."]}}